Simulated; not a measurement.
{"formula": "CrCoP2", "space_group": "P2_1/m", "property": "magnetic moments under pressure", "method": {"name": "r²SCAN, from cells of slightly less and more volume with the shape and atoms relaxed, at 0 K", "program": "dft", "known_error": "In our tests of r²SCAN on three strongly magnetic metals, the net moment's fall with pressure was within 12% of the measured one in two of them, but three times too small in YFe₂, and in 29 crystals whose d ln m/d ln V was 1 or more, another meta-GGA found no magnetic order in half, and typically differed by a factor of two in the rest."}, "notes": ["The remaining notes are on the crystal's structure and ground state.", "r²SCAN puts the magnetic metals Cr, Fe and Co too low in energy beside many of their compounds, so one that has been made can seem unstable, most of all where that element is among its competing phases.", "r²SCAN can give a metal moments that are too large, or that the real one lacks, and can choose the wrong order."], "caution": "The crystal's structure or ground state is in some doubt; see the notes after the results.", "structure": {"cell": {"a": 5.099, "b": 3.435, "c": 5.904, "beta": 89.89}, "sites": [["Cr", "2e", 0.002, 0.25, 0.219], ["Co", "2e", 0.5046, 0.25, 0.2636], ["P", "2e", 0.2489, 0.25, 0.5827], ["P", "2e", 0.6944, 0.25, 0.9144]], "relaxed_in": "r²SCAN", "starting_structure": "a calculated one from the Open Quantum Materials Database"}, "values": {"log_moment_slope_with_log_volume": 1.73, "hydrostatic_bulk_modulus_GPa": 124}, "ground_state": {"method": "r²SCAN", "program": "dft", "energy_above_hull_meV_per_atom": 58, "magnetic_order": "antiferromagnetic"}, "notes_on_the_results": {"notes": ["With 2% less and more volume (steps of 0.02 in ln V), and the shape and atoms relaxed, in the same magnetic order, the pressure changes by +2.49 and −2.45 GPa, which is a bulk modulus of 124 GPa. Each 1% of volume changes a by 0.22%, b by 0.38% and c by 0.39%, and the angles too.", "The integral of the spin density's size, which is 0.88 μB per atom, changes by −3.67% when squeezed and by +3.25% when stretched, so d ln m/d ln V is 1.73.", "The remaining notes are on the crystal's structure and ground state.", "Another structure of this formula, one built by analogy with a form of MnCoP₂, in space group Pmc2_1, lies 25 meV per atom below the crystal."]}, "run_times": {"this_property": ["r²SCAN relaxation in a fixed cell, 9 runs (16 atoms, 420 k-points, spin-polarised): from 27 s to 68 s (both of those: 2 steps) on 16 vCPUs, summing to 6.3 min."]}}